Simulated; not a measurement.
{"formula": "YCu2ScTe4", "space_group": "P2/m", "property": "Seebeck coefficient against doping and temperature", "of": {"carriers": "electrons"}, "method": {"name": "Boltzmann equation at a constant relaxation time, on HSE06's bands with spin–orbit coupling, as our own script fitted them to its levels and r²SCAN's", "program": "The DFT code and BoltzTraP2 26.3.1", "known_error": "In our tests on five undoped semimetals at 300 K, it had the wrong sign in two, and missed the measured coefficients by 8 to 79 μV/K, while it gave another, Fe₂VAl, a false gap of about 1 eV. In later tests with the DFT code on ScAs and WSi₂, whose bands overlap by over 1 eV, it had the right signs, and missed their small coefficients by up to 7 μV/K. In our tests on 16 doped crystals with gaps under 1 eV in r²SCAN, it missed 66 measured coefficients by 20 μV/K in the median, and nine in ten by under 70."}, "notes": ["BoltzTraP2 interpolated the bands from 386 k-points that symmetry leaves distinct, and misses further points near the edges by about 1 meV.", "The undoped values hang on the gap, and the coefficient above all on the assumption that electrons and holes have the same relaxation time. At 300 K they hold only for a perfect crystal, since a real one's defects can outnumber so few carriers.", "Each mass is that of one parabolic band with as many electrons and the same conductivity or Seebeck coefficient. Those are of the electrons alone, and count the undoped crystal's own among them.", "The values without an axis are for grains of all orientations side by side. In so low a symmetry the axes are the conductivity's principal ones, which are found anew at each doping and temperature.", "While one sign of carrier conducts, the coefficient depends on how the relaxation time changes with energy, and not on its length. The second set of values has scattering in proportion to the density of states, which in doped crystals missed measurements by more, nearly always falling short, and sometimes had the wrong sign.", "Doping only moves the Fermi level in the static crystal's bands, which is crude at 10²¹ per cm³. Phonon drag and polarons are left out, and whether the crystal can be so doped or so heated isn't calculated.", "The remaining notes are on the crystal's structure and ground state.", "r²SCAN+rVV10 puts Cu's and Ag's filled d levels too high, so such a compound's gap is typically 0.6 to 1.1 eV too narrow, and can close.", "With spin–orbit coupling a gap in r²SCAN+rVV10 is usually too narrow, so it needn't be nearer the real one than the gap without."], "values": {"net_doping_per_cm3": [1e+18, 1e+19, 1e+20, 1e+21], "seebeck_coefficient_microvolt_per_K": {"300 K": [-370, -184, -60, -63], "600 K": [-436, -279, -127, -103], "900 K": [-50, -330, -204, -132]}, "seebeck_coefficient_with_scattering_by_density_of_states_microvolt_per_K": {"300 K": [-314, -133, -20, 4], "600 K": [-365, -209, -51, 5], "900 K": [-5, -230, -90, -6]}, "seebeck_coefficient_by_axis_microvolt_per_K": {"best conducting": {"300 K": [-370, -184, -60, -53], "600 K": [-443, -276, -121, -94], "900 K": [-49, -328, -187, -126]}, "second": {"300 K": [-370, -184, -57, -88], "600 K": [-420, -275, -118, -136], "900 K": [-87, -302, -262, -164]}, "third": {"300 K": [-370, -184, -62, -22], "600 K": [-435, -290, -154, -40], "900 K": [-11, -368, -179, -58]}}, "conductivity_over_relaxation_time_1e18_per_ohm_m_s": {"300 K": [0.074, 0.71, 5.6, 36], "600 K": [0.067, 0.62, 5.2, 36], "900 K": [0.21, 0.56, 4.7, 35]}, "conductivity_over_relaxation_time_by_axis_1e18_per_ohm_m_s": {"best conducting": {"300 K": [0.12, 1.1, 9.0, 48], "600 K": [0.11, 0.99, 8.2, 48], "900 K": [0.29, 0.85, 7.1, 47]}, "second": {"300 K": [0.059, 0.58, 4.5, 44], "600 K": [0.054, 0.5, 4.1, 44], "900 K": [0.18, 0.44, 3.6, 44]}, "third": {"300 K": [0.044, 0.43, 3.4, 17], "600 K": [0.041, 0.38, 3.4, 16], "900 K": [0.16, 0.4, 3.5, 15]}}, "undoped_seebeck_coefficient_microvolt_per_K": {"300 K": 134, "600 K": 85, "900 K": 78}, "undoped_seebeck_coefficient_with_scattering_by_density_of_states_microvolt_per_K": {"300 K": 253, "600 K": 111, "900 K": 92}, "undoped_seebeck_coefficient_by_axis_microvolt_per_K": {"best conducting": {"300 K": 281, "600 K": 140, "900 K": 113}, "second": {"300 K": -282, "600 K": -98, "900 K": -25}, "third": {"300 K": 221, "600 K": 166, "900 K": 125}}, "undoped_conductivity_over_relaxation_time_1e18_per_ohm_m_s": {"300 K": 6.6e-05, "600 K": 0.022, "900 K": 0.21}, "undoped_conductivity_over_relaxation_time_by_axis_1e18_per_ohm_m_s": {"best conducting": {"300 K": 0.00011, "600 K": 0.034, "900 K": 0.29}, "second": {"300 K": 4.7e-05, "600 K": 0.017, "900 K": 0.17}, "third": {"300 K": 4.4e-05, "600 K": 0.016, "900 K": 0.17}}, "undoped_carriers_of_each_sign_per_cm3": {"300 K": 380000000000000.0, "600 K": 1.5e+17, "900 K": 1.6e+18}, "fermi_level_above_the_conduction_band_bottom_eV": {"300 K": [-0.05, 0.03, 0.17, 0.45], "600 K": [-0.15, -0.03, 0.15, 0.43], "900 K": [-0.23, -0.11, 0.1, 0.4]}, "conductivity_mass_in_electron_masses": {"300 K": [0.38, 0.39, 0.5, 0.77], "600 K": [0.44, 0.45, 0.54, 0.78], "900 K": [0.52, 0.53, 0.6, 0.8]}, "seebeck_mass_in_electron_masses": {"300 K": [0.38, 0.39, 0.44, 2.1], "600 K": [0.42, 0.43, 0.52, 1.9], "900 K": [0.56, 0.58, 0.72, 1.7]}, "highest_power_factor_over_relaxation_time_1e10_W_per_m_K2_s": {"300 K": 14, "600 K": 38, "900 K": 61}, "doping_at_that_power_factor_per_cm3": {"300 K": 1e+21, "600 K": 1e+21, "900 K": 1e+21}, "seebeck_coefficient_at_that_power_factor_microvolt_per_K": {"300 K": -63, "600 K": -103, "900 K": -132}, "with_a_coefficient_of_at_least_100_microvolt_per_K": {"highest_power_factor_over_relaxation_time_1e10_W_per_m_K2_s": {"300 K": 2.5}, "doping_at_that_power_factor_per_cm3": {"300 K": 2e+19}, "seebeck_coefficient_at_that_power_factor_microvolt_per_K": {"300 K": -138}}, "gap_of_these_bands_eV": 0.49}, "structure": {"cell": {"a": 6.823, "b": 4.247, "c": 7.403, "beta": 92.5}, "sites": [["Y", "1a", 0, 0, 0], ["Cu", "2m", 0.3754, 0, 0.3522], ["Sc", "1f", 0, 0.5, 0.5], ["Te", "2m", 0.245, 0, 0.6725], ["Te", "2n", 0.2621, 0.5, 0.1811]], "relaxed_in": "r²SCAN+rVV10", "starting_structure": "a calculated one, made by putting other elements into a structure from the Materials Project or the Crystallography Open Database and relaxing it with the learned potential PET-OMat"}, "ground_state": {"method": "r²SCAN+rVV10", "program": "dft", "energy_above_hull_meV_per_atom": 29, "magnetic_order": "none"}, "notes_on_the_results": {"notes": ["The bands are r²SCAN's, corrected by a fit to HSE06's own levels at 38 k-points. Near the edges the fit misses a point that is left out of it by about 4 meV, on average.", "The bands have a gap of 0.49 eV, against a gap of 0.13 eV in r²SCAN with spin–orbit coupling. HSE06 was made self-consistent on a thin k-mesh, which can widen a narrow gap by about 0.05 eV.", "Within 0.3 eV of their bottom, the conduction bands have minima at the zone-boundary point k = (0.5, 0.5, −0.5) (one valley). Here k is in the reciprocal axes of the conventional cell. Valleys with a barrier of under 15 meV between them count as one.", "The undoped crystal's own electrons and holes change the coefficient by 10 μV/K or more up to 10¹⁸ per cm³ at 600 K and up to 10¹⁹ at 900 K, and the second set's often at heavier doping and lower temperature too. Those values hang on the gap, and on giving electrons and holes the same relaxation time.", "The highest power factor is sought among the dopings of 10¹⁷ to 10²¹ per cm³ that give the coefficient the carriers' own sign, and leave the Fermi level within 0.5 eV of the gap. At 300, 600 and 900 K it is still rising at one of those limits. At 300 K its coefficient is under 100 μV/K in size, so the carriers' own conduction of heat would leave a poor thermoelectric."]}, "run_times": {"this_property": ["r²SCAN single point, 2 runs (8 atoms): 7 s (48 k-points) and 16 s (180 k-points) on 4 vCPUs (AMD EPYC).", "r²SCAN single point with band energies (8 atoms, 120 k-points, bands at 155 k-points): 9 s on 16 vCPUs (AMD EPYC).", "r²SCAN single point with band energies (8 atoms, 120 k-points, bands at 10 k-points): 13 s on 4 vCPUs (AMD EPYC).", "r²SCAN+SOC single point with band energies, 8 runs (8 atoms, 90 k-points): from 10 s (bands at 8 k-points) to 33 s (bands at 120 k-points) on 16 vCPUs, summing to 2.8 min.", "Gaussian-process model of a hybrid's correction to the bands, 3 runs: 1 s each on 4 vCPUs (Intel Xeon), summing to 3 s.", "HSE06+SOC single point with band energies, 2 runs (8 atoms, 18 k-points, light settings): 60 s (bands at 18 k-points) and 1.8 min (bands at 12 k-points) on 16 vCPUs.", "BoltzTraP2, band interpolation and Boltzmann transport (8 atoms, 7 bands, 386 irreducible k-points): 21 s on 4 vCPUs (Intel Xeon).", "BoltzTraP2, band interpolation and search for valleys (8 atoms, 7 bands, 386 irreducible k-points): 16 s on 4 vCPUs (Intel Xeon).", "Together these used 98 vCPU-minutes."]}}